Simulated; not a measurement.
{"material": "amorphous SiO₂/largely crystalline HfO₂ with an oxide layer of 75% Sr and 25% Y", "family": "dipole layers between amorphous silica and largely crystalline hafnia", "design": {"dopant": "Y", "codopant": "Sr", "share": 75}, "added_cations_1e14_per_cm2": {"Sr": 5.44, "Y": 1.81}, "method": "Learned potentials made this structure. NEP89 quenched the two films, and PET-MAD relaxed them, and then, with every mass set to 25 u, melted the middle of the stack at 5000 K, held it at 3200 K for 4.5 ps, cooled it to 1400 K in 9 ps and then to 100 K, and relaxed it. r²SCAN at 500 eV (PAW, Γ point, dipole correction) then relaxed it for up to 12 steps, towards 0.12 eV/Å. Atoms tagged 0 stayed where the potentials put them, and those tagged 2 moved as one body. The undoped stacks' and crystalline oxides' values were calculated beforehand in the DFT code, with the same PAW files. A threshold shift is the vacuum step of a blank, which is the same stack with a layer of HfO₂, less this stack's.", "check_against_measurements": "This method missed its check: for six elements, differences between mean shifts were 0.32 V off, where 0.25 was allowed and predicting no change gives 0.44. That supports a large change's direction, and not its size. The other quantities are unchecked. Measured with Sr alone, in other stacks: the most negative of five caps of unknown dose (Kirsch et al., Applied Physics Letters, 2008), whose shifts were 0.25 to 0.6 V in size (Sivasubramani et al., VLSI Symposium 2007). Measured with Y alone, in other stacks: −0.14 V for 0.1 nm of its oxide, and −0.22 V for 0.7 nm (Zheng et al., IEEE Transactions on Electron Devices, 2022).", "limits": "There is no silicon channel, gate metal or fixed charge, and the layer was put at the interface by hand. The potentials have no explicit long-range electrostatics. PET-MAD's energies favour large dipoles more than r²SCAN's do, so it probably exaggerates differences between layers. The slab's free faces can set its gap. The melt's height is fixed by an assumed volume for each oxide, which the added thickness mostly repeats.", "note": "This is one small glass. Its step scatters from glass to glass by 0.6 to 1.2 V, depending on the layer, so only the mean of many is a prediction. A state's shares are as the DFT code divides it among the atoms, and another division would give other shares.", "zero_of_the_shifts": "The blank only adds HfO₂ to HfO₂, which should shift nothing, yet its vacuum step lies 0.26 ± 0.05 V from that of the stack with no layer, for an unknown cause. So the zero of these shifts is unsure by about that much, and those from the blank were mostly more negative than the measured ones.", "threshold_shift_of_all_cells_V": {"mean": -1.021, "standard_error": 0.069, "cells": 126, "mean_from_the_stack_with_no_layer": -0.76}, "r2SCAN": {"vacuum_step_hafnia_less_silica_eV": 0.699, "slab_gap_eV": 3.369, "highest_filled_state_shares": {"O": 0.96, "Si": 0.0, "Hf": 0.04, "Sr": 0.0, "Y": 0.0}, "lowest_empty_state_shares": {"O": 0.64, "Si": 0.31, "Hf": 0.0, "Sr": 0.05, "Y": 0.0}, "threshold_shift_V": -2.307, "largest_force_left_eV_per_angstrom": 0.049, "dopants": {"Sr": {"effective_coordination_number": 4.37, "oxygen_bond_angstrom": 2.484, "share_of_its_oxygens_on_Si": 0.77, "share_of_its_oxygens_on_Hf": 0.36}, "Y": {"effective_coordination_number": 5.91, "oxygen_bond_angstrom": 2.289, "share_of_its_oxygens_on_Si": 0.46, "share_of_its_oxygens_on_Hf": 0.77}}, "Si_O_Si_bridges": 38, "oxygens_on_one_Si": 19, "O_O_bonds": 0}, "structure_from_the_learned_potentials": {"cell_angstrom": [10.5, 10.5, 29.0], "elements": "O O O Si O Si O Si O O O Si Si O Si O Si O O Si O O O Si Si O O O Si Si O Si O Si O Si O Si O Si O O Si O Si O O O O Si O O O O O O O O O O Si O Si O Si O O O O O Si O Hf Hf O Hf O O O O O O Hf O Hf Hf O Hf O Hf O O O O O Hf Hf Hf O O Hf O Hf O O O O Hf Hf O O O Hf O O O Hf O O Hf O O O Hf O O O O O O Hf O Hf O O O Hf O O Hf O O Hf O Sr Y Sr Sr O O O O O O O Y Sr Sr Sr O O", "tags": "11101001101000111110100100000011100101010110010010110101001111001000111022211212212212111122111211121212112121212212112221222121211121221212122111111111111111111", "positions_angstrom": [[2.739, 6.136, 10.104], [6.658, 3.775, 12.096], [4.553, 0.165, 9.789], [3.048, 6.274, 8.471], [5.424, 6.222, 10.232], [3.704, 4.766, 6.006], [3.866, 1.414, 7.516], [5.186, 9.524, 10.797], [9.174, 4.95, 15.036], [5.513, 8.206, 5.391], [6.201, 8.652, 9.815], [8.765, 9.824, 6.324], [5.03, 0.634, 8.333], [2.208, 0.648, 5.567], [0.75, 8.012, 14.535], [5.552, 10.279, 12.14], [5.657, 7.351, 9.015], [0.363, 2.533, 18.078], [8.443, 1.29, 9.889], [8.962, 6.721, 6.515], [3.915, 5.913, 12.446], [8.94, 5.704, 7.794], [10.147, 10.12, 5.479], [0.28, 3.443, 12.562], [7.987, 1.631, 8.31], [7.657, 6.452, 5.544], [0.04, 3.918, 8.952], [5.44, 9.821, 7.441], [5.764, 9.775, 5.834], [8.961, 4.293, 8.591], [9.647, 0.024, 17.913], [7.493, 1.608, 16.148], [1.068, 4.81, 12.456], [3.611, 1.467, 5.916], [2.461, 5.691, 5.403], [4.041, 6.678, 11.073], [8.666, 0.412, 7.513], [9.07, 10.453, 10.694], [1.766, 6.825, 7.649], [0.788, 10.463, 9.014], [6.324, 6.992, 7.588], [8.092, 4.45, 9.919], [1.223, 0.797, 11.68], [6.371, 1.542, 8.383], [6.106, 6.777, 5.983], [0.628, 1.543, 8.721], [8.414, 3.063, 7.661], [5.112, 5.533, 5.58], [6.899, 2.463, 14.927], [1.471, 6.856, 6.04], [4.082, 8.322, 11.279], [9.979, 9.655, 9.584], [4.819, 0.511, 5.239], [0.974, 2.455, 11.207], [8.879, 8.308, 6.92], [8.344, 5.977, 12.064], [3.632, 4.993, 7.626], [3.628, 3.132, 5.593], [1.88, 9.043, 14.987], [10.141, 0.478, 11.847], [10.297, 1.3, 17.114], [9.098, 2.01, 16.312], [1.202, 9.896, 5.986], [1.726, 8.403, 5.506], [8.008, 4.485, 11.572], [1.096, 9.805, 7.59], [4.09, 7.516, 8.669], [7.354, 10.024, 5.507], [2.674, 3.272, 9.506], [1.761, 10.481, 10.345], [1.176, 2.871, 9.5], [10.402, 6.494, 5.773], [4.078, 9.409, 23.327], [9.335, 9.404, 23.339], [5.225, 0.656, 23.761], [2.275, 7.18, 18.518], [8.948, 4.419, 19.537], [0.298, 2.404, 21.942], [3.847, 10.293, 18.42], [5.55, 5.908, 21.942], [5.221, 4.159, 23.756], [1.231, 3.9, 20.047], [4.074, 5.906, 23.326], [8.081, 2.404, 21.756], [5.208, 9.347, 19.459], [1.416, 0.656, 22.224], [6.038, 4.113, 20.103], [2.698, 9.913, 16.813], [1.255, 8.913, 17.933], [8.123, 6.276, 19.3], [0.301, 9.406, 21.944], [8.076, 5.908, 21.755], [0.396, 0.762, 20.18], [2.261, 0.663, 12.86], [6.718, 2.012, 17.558], [1.411, 7.655, 22.22], [5.414, 7.1, 16.696], [5.599, 2.35, 19.138], [1.207, 7.732, 20.122], [2.785, 0.661, 23.7], [2.325, 1.967, 14.731], [10.478, 7.65, 23.754], [2.192, 3.822, 18.1], [5.22, 7.656, 23.758], [4.726, 5.707, 15.464], [6.197, 8.782, 17.866], [8.039, 0.656, 23.718], [4.982, 5.91, 19.845], [4.075, 2.406, 23.329], [7.54, 0.04, 15.706], [2.824, 5.902, 21.738], [1.096, 5.667, 17.684], [1.412, 4.154, 22.222], [2.83, 9.417, 21.739], [8.631, 6.548, 17.409], [5.556, 9.409, 21.947], [10.13, 6.008, 16.218], [6.19, 5.949, 18.206], [2.781, 4.157, 23.695], [9.333, 2.402, 23.339], [0.296, 5.903, 21.939], [2.275, 3.571, 16.064], [8.035, 7.657, 23.712], [6.666, 4.157, 22.238], [10.478, 4.153, 23.757], [1.157, 0.872, 16.325], [2.828, 2.404, 21.738], [3.458, 3.158, 13.631], [2.782, 7.658, 23.69], [0.274, 8.085, 13.001], [0.044, 9.368, 19.552], [9.854, 8.02, 15.47], [9.33, 5.902, 23.338], [6.496, 7.406, 20.188], [8.035, 4.155, 23.712], [8.085, 9.414, 21.756], [10.105, 2.833, 19.932], [10.482, 0.653, 23.759], [3.54, 7.968, 16.922], [6.67, 0.657, 22.242], [3.972, 7.694, 19.643], [5.555, 2.406, 21.948], [6.665, 7.657, 22.239], [3.786, 2.711, 18.556], [8.216, 8.036, 13.395], [2.947, 5.128, 14.412], [6.866, 4.765, 14.577], [7.402, 1.398, 12.904], [8.056, 9.659, 11.583], [0.555, 2.502, 13.805], [6.091, 0.626, 20.068], [1.281, 6.507, 14.953], [3.616, 0.555, 15.417], [8.987, 8.172, 19.283], [6.8, 7.63, 15.415], [8.224, 8.884, 16.984], [4.201, 3.493, 11.389], [3.828, 9.452, 13.634], [0.238, 6.608, 11.202], [9.211, 3.453, 12.107], [3.427, 5.398, 18.653]]}, "structure_after_r2SCAN": {"cell_angstrom": [10.5, 10.5, 29.0], "elements": "O O O Si O Si O Si O O O Si Si O Si O Si O O Si O O O Si Si O O O Si Si O Si O Si O Si O Si O Si O O Si O Si O O O O Si O O O O O O O O O O Si O Si O Si O O O O O Si O Hf Hf O Hf O O O O O O Hf O Hf Hf O Hf O Hf O O O O O Hf Hf Hf O O Hf O Hf O O O O Hf Hf O O O Hf O O O Hf O O Hf O O O Hf O O O O O O Hf O Hf O O O Hf O O Hf O O Hf O Sr Y Sr Sr O O O O O O O Y Sr Sr Sr O O", "tags": "11101001101000111110100100000011100101010110010010110101001111001000111022211212212212111122111211121212112121212212112221222121211121221212122111111111111111111", "positions_angstrom": [[2.712, 6.119, 10.079], [6.557, 3.759, 12.022], [4.557, 0.147, 9.787], [3.048, 6.274, 8.471], [5.392, 6.183, 10.216], [3.704, 4.766, 6.006], [3.866, 1.414, 7.516], [5.149, 9.485, 10.807], [8.871, 4.882, 14.756], [5.513, 8.206, 5.391], [6.175, 8.621, 9.823], [8.765, 9.824, 6.324], [5.03, 0.634, 8.333], [2.208, 0.648, 5.567], [0.429, 8.029, 14.321], [5.506, 10.216, 12.163], [5.647, 7.319, 9.024], [-0.134, 2.468, 17.813], [8.465, 1.327, 9.867], [8.962, 6.721, 6.515], [3.857, 5.824, 12.412], [8.94, 5.704, 7.794], [10.147, 10.12, 5.479], [0.15, 3.396, 12.457], [7.987, 1.631, 8.31], [7.657, 6.452, 5.544], [0.04, 3.918, 8.952], [5.44, 9.821, 7.441], [5.764, 9.775, 5.834], [8.961, 4.293, 8.591], [9.198, -0.051, 17.624], [7.032, 1.536, 15.938], [0.937, 4.767, 12.381], [3.611, 1.467, 5.916], [2.461, 5.691, 5.403], [4.005, 6.626, 11.068], [8.666, 0.412, 7.513], [9.041, 10.461, 10.651], [1.766, 6.825, 7.649], [0.753, 10.472, 8.993], [6.324, 6.992, 7.588], [8.006, 4.443, 9.847], [1.182, 0.762, 11.651], [6.371, 1.542, 8.383], [6.106, 6.777, 5.983], [0.615, 1.545, 8.66], [8.414, 3.063, 7.661], [5.112, 5.533, 5.58], [6.433, 2.426, 14.749], [1.471, 6.856, 6.04], [4.058, 8.271, 11.285], [9.939, 9.662, 9.536], [4.819, 0.511, 5.239], [0.918, 2.418, 11.142], [8.879, 8.308, 6.92], [8.225, 5.985, 11.917], [3.632, 4.993, 7.626], [3.628, 3.132, 5.593], [1.583, 9.053, 14.739], [10.106, 0.435, 11.811], [9.863, 1.229, 16.841], [8.668, 1.888, 15.978], [1.202, 9.896, 5.986], [1.726, 8.403, 5.506], [7.894, 4.479, 11.498], [1.096, 9.805, 7.59], [4.09, 7.516, 8.669], [7.354, 10.024, 5.507], [2.66, 3.252, 9.469], [1.732, 10.474, 10.304], [1.164, 2.851, 9.472], [10.402, 6.494, 5.773], [3.618, 9.312, 23.047], [8.875, 9.307, 23.059], [4.765, 0.559, 23.481], [1.83, 7.097, 18.274], [8.478, 4.34, 19.229], [-0.161, 2.307, 21.662], [3.381, 10.183, 18.288], [5.091, 5.811, 21.662], [4.761, 4.061, 23.476], [0.737, 3.809, 19.787], [3.614, 5.808, 23.046], [7.621, 2.307, 21.476], [4.786, 9.237, 19.264], [0.956, 0.559, 21.944], [5.579, 4.015, 19.825], [2.266, 9.853, 16.661], [0.795, 8.819, 17.676], [7.652, 6.182, 18.979], [-0.158, 9.308, 21.664], [7.616, 5.81, 21.475], [-0.088, 0.671, 19.891], [2.24, 0.622, 12.801], [6.322, 1.924, 17.372], [0.951, 7.557, 21.94], [4.984, 7.074, 16.484], [5.13, 2.248, 18.919], [0.734, 7.634, 19.846], [2.325, 0.563, 23.42], [2.106, 1.918, 14.64], [10.018, 7.553, 23.474], [1.734, 3.746, 17.909], [4.761, 7.559, 23.478], [4.348, 5.614, 15.337], [5.771, 8.724, 17.639], [7.579, 0.559, 23.438], [4.524, 5.808, 19.594], [3.616, 2.308, 23.049], [7.054, -0.018, 15.444], [2.364, 5.805, 21.457], [0.638, 5.599, 17.44], [0.952, 4.057, 21.942], [2.37, 9.32, 21.459], [8.145, 6.476, 17.06], [5.096, 9.312, 21.667], [9.743, 5.993, 15.955], [5.747, 5.864, 17.946], [2.321, 4.06, 23.415], [8.873, 2.304, 23.059], [-0.164, 5.806, 21.659], [1.908, 3.539, 15.884], [7.576, 7.559, 23.432], [6.206, 4.059, 21.958], [10.018, 4.056, 23.476], [0.764, 0.817, 16.115], [2.368, 2.306, 21.458], [3.214, 3.129, 13.544], [2.322, 7.561, 23.41], [-0.037, 8.094, 12.784], [-0.426, 9.272, 19.29], [9.494, 8.029, 15.217], [8.87, 5.805, 23.058], [6.043, 7.315, 19.914], [7.575, 4.058, 23.432], [7.625, 9.316, 21.476], [9.608, 2.736, 19.674], [10.022, 0.556, 23.479], [3.116, 7.913, 16.671], [6.21, 0.56, 21.961], [3.529, 7.587, 19.384], [5.095, 2.309, 21.668], [6.206, 7.56, 21.959], [3.319, 2.612, 18.33], [7.894, 8.028, 13.192], [2.594, 5.082, 14.274], [6.5, 4.738, 14.494], [7.394, 1.388, 12.878], [7.953, 9.712, 11.473], [0.344, 2.398, 13.664], [5.668, 0.528, 19.812], [0.929, 6.518, 14.747], [3.337, 0.529, 15.417], [8.523, 8.084, 18.964], [6.28, 7.657, 15.116], [7.782, 8.83, 16.729], [4.133, 3.397, 11.399], [3.872, 9.422, 13.757], [0.071, 6.557, 11.093], [9.106, 3.435, 11.959], [2.96, 5.306, 18.421]]}, "run_times": ["melt and quench of 2 cells with the learned potential PET-MAD, 64 runs (161 atoms): 2,506 to 7,075 s each on 4 vCPUs (AMD EPYC, Intel Xeon).", "r²SCAN relaxation, 128 runs (161 atoms): 135 to 1,122 s each on 16 vCPUs (AMD EPYC, Intel Xeon).", "HSE06 single point, 4 runs (161 atoms): 545 to 1,214 s each on 16 vCPUs (AMD EPYC, Intel Xeon)."]}